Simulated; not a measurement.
{"material": "amorphous SiO₂/largely crystalline HfO₂ with an oxide layer of 50% In and 50% Li, at 3.6×10¹⁴ cations/cm²", "family": "thinner and thicker dipole layers between amorphous silica and largely crystalline hafnia", "design": {"dopant": "Li", "codopant": "In", "share": 50, "cations": 4}, "added_cations_1e14_per_cm2": {"In": 1.81, "Li": 1.81}, "method": "Learned potentials made this structure. NEP89 quenched the two films, and PET-MAD relaxed them, and then, with every mass set to 25 u, melted the middle of the stack at 5000 K, held it at 3200 K for 4.5 ps, cooled it to 1400 K in 9 ps and then to 100 K, and relaxed it. r²SCAN at 500 eV (PAW, Γ point, dipole correction) then relaxed it for up to 12 steps, towards 0.12 eV/Å. Atoms tagged 0 stayed where the potentials put them, and those tagged 2 moved as one body. The undoped stacks' and crystalline oxides' values were calculated beforehand in the DFT code, with the same PAW files. A threshold shift is the vacuum step of a blank, which is the same stack with a layer of HfO₂, less this stack's. The blank's layer has as many cations as this one. What HSE06 adds to the blank is taken from a blank with eight. No cell was tested for whether bonds still join the silica to the hafnia.", "check_against_measurements": "At this dose the method failed its check. With La, Al and Y, mean shifts from the blank were 0.165 V off, where predicting no shift gives 0.166, though the three came out in the measured order. From the stack with no layer, which wasn't the check's zero, they were 0.05 V off. The measured values were interpolated or scaled from other doses, and the other elements and quantities are unchecked at this one. No measured shift was compared for In. No measured shift was compared for Li.", "limits": "There is no silicon channel, gate metal or fixed charge, and the layer was put at the interface by hand. The potentials have no explicit long-range electrostatics. PET-MAD's energies favour large dipoles more than r²SCAN's do, so it probably exaggerates differences between layers. The slab's free faces can set its gap. The melt's height is fixed by an assumed volume for each oxide, which the added thickness mostly repeats.", "note": "This is one small glass. Its step scatters from glass to glass by 0.6 to 1.2 V, depending on the layer, so only the mean of many is a prediction. A state's shares are as the DFT code divides it among the atoms, and another division would give other shares.", "zero_of_the_shifts": "The blank only adds HfO₂ to HfO₂, which should shift nothing, yet its vacuum step lies 0.21 ± 0.05 V from that of the stack with no layer, for an unknown cause. So the zero of these shifts is unsure by about that much, and those from the blank were mostly more negative than the measured ones.", "threshold_shift_of_all_cells_V": {"mean": -0.477, "standard_error": 0.083, "cells": 128, "mean_from_the_stack_with_no_layer": -0.264}, "r2SCAN": {"vacuum_step_hafnia_less_silica_eV": -1.092, "slab_gap_eV": 2.994, "highest_filled_state_shares": {"O": 0.94, "Si": 0.02, "Hf": 0.0, "Li": 0.0, "In": 0.04}, "lowest_empty_state_shares": {"O": 0.5, "Si": 0.06, "Hf": 0.06, "Li": 0.0, "In": 0.38}, "threshold_shift_V": -0.296, "largest_force_left_eV_per_angstrom": 0.085, "dopants": {"In": {"effective_coordination_number": 3.62, "oxygen_bond_angstrom": 2.073, "share_of_its_oxygens_on_Si": 0.71, "share_of_its_oxygens_on_Hf": 0.29}, "Li": {"effective_coordination_number": 2.71, "oxygen_bond_angstrom": 1.987, "share_of_its_oxygens_on_Si": 0.5, "share_of_its_oxygens_on_Hf": 0.67}}, "Si_O_Si_bridges": 39, "oxygens_on_one_Si": 18, "O_O_bonds": 0}, "structure_from_the_learned_potentials": {"cell_angstrom": [10.5, 10.5, 27.0], "elements": "O O Si O Si O O O O O Si Si O O O O O O O Si O O Si O O O O O Si O O O O Si O Si O Si O O Si O O O Si O O O Si O Si Si Si Si Si O O O O O O O O O Si Si Si Si O Si O Si O O O Hf O O O O O O O Hf Hf O O O O O Hf Hf O O O O O O Hf Hf O O Hf O Hf O O Hf Hf O Hf Hf O O Hf O Hf O O Hf O O O O O O Hf O Hf O O Hf O O O Hf O Hf Hf O O Hf Hf O O O O Li O In In Li", "tags": "11101100100001111100010011001010101110101001101101000000001100000111111121221212111222211121221111211111122112211222122221212222112211121122211211111111", "positions_angstrom": [[3.688, 1.721, 12.813], [10.25, 4.279, 9.296], [1.457, 0.757, 9.187], [2.556, 7.418, 8.509], [4.257, 3.615, 15.835], [8.739, 0.623, 13.553], [2.048, 0.667, 7.682], [3.734, 3.728, 5.749], [1.538, 9.684, 9.511], [0.396, 8.59, 7.465], [4.088, 7.032, 8.159], [5.14, 9.681, 6.63], [4.251, 5.845, 7.072], [5.23, 3.324, 14.544], [4.976, 8.059, 11.951], [8.802, 3.563, 14.319], [0.489, 7.608, 10.179], [0.281, 9.943, 11.782], [7.866, 5.01, 7.36], [4.957, 4.532, 6.433], [5.914, 10.472, 7.832], [8.342, 10.402, 8.935], [1.022, 4.642, 8.323], [4.654, 8.32, 7.369], [7.907, 1.714, 10.59], [6.461, 8.889, 10.022], [7.579, 8.41, 7.66], [7.849, 2.363, 8.099], [8.748, 3.851, 12.709], [9.134, 9.117, 5.588], [9.986, 3.058, 12.017], [1.551, 3.405, 7.411], [6.969, 4.054, 9.784], [1.189, 8.236, 8.813], [7.594, 7.514, 13.622], [0.019, 8.36, 11.599], [6.882, 6.512, 11.232], [7.139, 3.821, 8.179], [5.208, 2.268, 10.764], [9.204, 5.132, 5.217], [3.834, 1.434, 11.222], [6.347, 9.361, 5.555], [3.873, 10.435, 5.957], [2.174, 4.979, 9.423], [5.785, 7.534, 10.641], [7.524, 7.031, 5.474], [7.216, 3.439, 12.299], [2.44, 1.615, 10.278], [2.306, 0.413, 6.099], [3.775, 9.608, 13.748], [7.704, 5.474, 5.811], [7.001, 9.549, 8.655], [0.225, 5.644, 5.604], [2.143, 3.384, 5.869], [7.676, 8.526, 6.035], [5.615, 3.677, 7.65], [6.231, 4.824, 5.405], [2.024, 1.841, 5.365], [4.918, 6.781, 9.523], [10.397, 1.39, 9.258], [0.423, 7.21, 5.148], [0.58, 5.734, 7.198], [1.295, 9.807, 5.433], [1.266, 4.502, 5.04], [0.193, 8.676, 5.873], [6.726, 2.86, 10.845], [8.092, 6.873, 12.237], [8.738, 1.443, 9.165], [0.499, 7.52, 12.911], [8.25, 0.682, 15.071], [7.991, 9.705, 15.703], [4.707, 9.581, 12.414], [9.103, 6.897, 20.125], [1.272, 2.834, 17.338], [7.353, 9.649, 21.899], [5.606, 8.36, 21.519], [3.866, 0.486, 18.335], [2.107, 4.377, 19.936], [4.134, 8.253, 17.623], [3.857, 1.967, 21.958], [1.687, 4.897, 12.813], [5.962, 10.5, 12.98], [0.868, 2.053, 14.476], [9.109, 3.118, 21.524], [0.355, 0.533, 20.425], [5.611, 4.368, 19.939], [0.359, 1.967, 21.952], [4.122, 10.331, 11.096], [0.382, 0.205, 18.202], [7.407, 0.247, 18.256], [9.104, 8.361, 21.518], [9.109, 9.846, 17.654], [3.85, 9.651, 21.893], [7.354, 7.209, 21.946], [5.14, 10.182, 15.871], [2.487, 7.119, 15.061], [3.749, 2.053, 16.083], [8.903, 8.084, 11.529], [7.355, 5.778, 20.419], [5.579, 9.847, 17.816], [5.468, 4.343, 16.752], [3.663, 5.714, 18.297], [7.379, 7.753, 15.552], [2.266, 9.866, 16.218], [2.215, 0.908, 17.343], [3.852, 7.211, 21.945], [3.855, 4.406, 21.891], [1.989, 4.72, 17.7], [1.122, 6.115, 14.158], [0.35, 9.652, 21.89], [3.853, 5.78, 20.419], [9.064, 5.738, 17.436], [8.642, 3.684, 16.945], [7.359, 1.965, 21.96], [3.856, 0.533, 20.431], [0.357, 4.408, 21.887], [3.674, 8.585, 15.537], [5.609, 9.619, 19.941], [2.106, 6.899, 20.121], [5.609, 3.115, 21.526], [2.108, 1.647, 20.137], [9.178, 7.802, 16.976], [5.605, 6.893, 20.129], [9.381, 1.106, 16.192], [2.102, 9.623, 19.935], [9.107, 4.372, 19.936], [2.108, 3.119, 21.522], [5.608, 1.644, 20.144], [4.925, 1.168, 14.395], [7.821, 5.776, 15.728], [9.106, 1.647, 20.14], [7.356, 0.53, 20.432], [0.443, 5.811, 18.29], [0.268, 5.058, 15.816], [6.943, 1.67, 15.228], [2.104, 8.363, 21.515], [6.674, 8.202, 17.549], [7.156, 3.808, 15.613], [0.354, 5.782, 20.414], [7.36, 4.405, 21.894], [9.099, 9.622, 19.939], [10.357, 2.998, 15.816], [5.423, 6.488, 17.58], [0.355, 7.212, 21.941], [5.4, 7.155, 15.625], [2.974, 4.556, 15.93], [7.276, 5.827, 18.314], [7.679, 10.466, 12.108], [8.963, 5.472, 12.468], [0.138, 1.142, 12.841], [0.909, 4.521, 10.996], [2.494, 8.296, 18.598]]}, "structure_after_r2SCAN": {"cell_angstrom": [10.5, 10.5, 27.0], "elements": "O O Si O Si O O O O O Si Si O O O O O O O Si O O Si O O O O O Si O O O O Si O Si O Si O O Si O O O Si O O O Si O Si Si Si Si Si O O O O O O O O O Si Si Si Si O Si O Si O O O Hf O O O O O O O Hf Hf O O O O O Hf Hf O O O O O O Hf Hf O O Hf O Hf O O Hf Hf O Hf Hf O O Hf O Hf O O Hf O O O O O O Hf O Hf O O Hf O O O Hf O Hf Hf O O Hf Hf O O O O Li O In In Li", "tags": "11101100100001111100010011001010101110101001101101000000001100000111111121221212111222211121221111211111122112211222122221212222112211121122211211111111", "positions_angstrom": [[3.292, 1.67, 12.614], [10.243, 4.246, 9.285], [1.356, 0.767, 9.133], [2.556, 7.418, 8.509], [3.677, 3.732, 15.511], [8.367, 0.645, 13.387], [2.048, 0.667, 7.682], [3.734, 3.728, 5.749], [1.443, 9.711, 9.51], [0.396, 8.59, 7.465], [4.088, 7.032, 8.159], [5.14, 9.681, 6.63], [4.251, 5.845, 7.072], [4.704, 3.448, 14.256], [4.836, 8.028, 11.814], [8.43, 3.513, 14.279], [0.517, 7.592, 10.169], [0.244, 9.861, 11.912], [7.866, 5.01, 7.36], [4.957, 4.532, 6.433], [5.914, 10.472, 7.832], [8.332, 10.39, 8.954], [1.022, 4.642, 8.323], [4.654, 8.32, 7.369], [7.74, 1.686, 10.559], [6.449, 8.898, 10.026], [7.579, 8.41, 7.66], [7.849, 2.363, 8.099], [8.575, 3.8, 12.684], [9.134, 9.117, 5.588], [9.835, 2.958, 12.106], [1.551, 3.405, 7.411], [6.918, 4.055, 9.769], [1.189, 8.236, 8.813], [7.463, 7.566, 13.496], [0.017, 8.284, 11.606], [6.842, 6.485, 11.183], [7.139, 3.821, 8.179], [5.063, 2.27, 10.734], [9.204, 5.132, 5.217], [3.659, 1.423, 11.057], [6.347, 9.361, 5.555], [3.873, 10.435, 5.957], [2.156, 4.971, 9.433], [5.764, 7.52, 10.599], [7.524, 7.031, 5.474], [7.031, 3.452, 12.243], [2.317, 1.698, 10.131], [2.306, 0.413, 6.099], [3.24, 9.351, 13.38], [7.704, 5.474, 5.811], [7.001, 9.549, 8.655], [0.225, 5.644, 5.604], [2.143, 3.384, 5.869], [7.676, 8.526, 6.035], [5.615, 3.677, 7.65], [6.231, 4.824, 5.405], [2.024, 1.841, 5.365], [4.954, 6.736, 9.471], [10.32, 1.406, 9.239], [0.423, 7.21, 5.148], [0.58, 5.734, 7.198], [1.295, 9.807, 5.433], [1.266, 4.502, 5.04], [0.193, 8.676, 5.873], [6.581, 2.857, 10.793], [8.046, 6.851, 12.19], [8.673, 1.439, 9.182], [0.486, 7.348, 12.852], [7.677, 0.726, 14.823], [7.324, 9.781, 15.443], [4.374, 9.513, 12.248], [8.401, 7.035, 19.827], [0.701, 2.985, 17.258], [6.652, 9.788, 21.6], [4.904, 8.499, 21.221], [3.132, 0.593, 18.003], [1.406, 4.516, 19.637], [3.498, 8.371, 17.357], [3.156, 2.105, 21.659], [1.579, 4.68, 12.826], [5.542, 10.46, 12.929], [0.46, 1.816, 14.832], [8.408, 3.257, 21.225], [-0.347, 0.672, 20.126], [4.91, 4.507, 19.64], [-0.343, 2.106, 21.654], [3.956, 10.327, 10.895], [-0.277, 0.3, 17.875], [6.706, 0.382, 17.972], [8.402, 8.5, 21.219], [8.411, 9.937, 17.423], [3.149, 9.79, 21.595], [6.653, 7.348, 21.647], [4.475, 10.268, 15.591], [1.837, 7.084, 15.366], [3.226, 2.17, 15.792], [8.915, 7.989, 11.465], [6.653, 5.916, 20.121], [4.882, 9.963, 17.548], [4.846, 4.479, 16.444], [3.003, 5.833, 17.994], [6.811, 7.821, 15.322], [1.625, 9.912, 15.83], [1.553, 1.022, 16.868], [3.151, 7.35, 21.647], [3.153, 4.545, 21.592], [1.328, 4.91, 17.384], [0.887, 5.894, 14.149], [-0.351, 9.791, 21.591], [3.152, 5.919, 20.121], [8.391, 5.818, 17.248], [7.964, 3.744, 16.808], [6.658, 2.103, 21.662], [3.154, 0.672, 20.133], [-0.345, 4.546, 21.588], [3.032, 8.632, 15.262], [4.907, 9.758, 19.642], [1.404, 7.038, 19.823], [4.908, 3.254, 21.227], [1.406, 1.786, 19.838], [8.489, 7.86, 16.733], [4.903, 7.032, 19.83], [8.658, 1.165, 16.052], [1.401, 9.762, 19.637], [8.406, 4.511, 19.637], [1.406, 3.257, 21.223], [4.907, 1.782, 19.845], [4.473, 1.275, 14.215], [7.247, 5.804, 15.469], [8.404, 1.786, 19.841], [6.655, 0.669, 20.134], [-0.23, 5.964, 18.028], [-0.258, 5.018, 15.686], [6.409, 1.765, 14.898], [1.402, 8.502, 21.216], [6.023, 8.331, 17.292], [6.58, 3.913, 15.367], [-0.347, 5.921, 20.115], [6.658, 4.544, 21.595], [8.398, 9.761, 19.64], [9.704, 2.984, 15.872], [4.757, 6.624, 17.308], [-0.346, 7.35, 21.643], [4.823, 7.239, 15.336], [2.339, 4.605, 15.543], [6.586, 5.952, 18.032], [7.296, 10.503, 11.947], [8.853, 5.421, 12.499], [-0.096, 1.013, 13.016], [0.899, 4.38, 10.986], [1.78, 8.456, 18.254]]}, "run_times": ["melt and quench of 2 cells with the learned potential PET-MAD, 64 runs (152 atoms): 3,425 to 6,943 s each on 4 vCPUs (AMD EPYC, Intel Xeon).", "r²SCAN relaxation, 128 runs (152 atoms): 103 to 882 s each on 16 vCPUs (AMD EPYC, Intel Xeon).", "HSE06 single point, 4 runs (152 atoms): 341 to 690 s each on 16 vCPUs (AMD EPYC, Intel Xeon)."]}